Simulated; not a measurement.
{"title": "On MnCl₂(10-14), one Mn atom takes 2 OH in exchange for the surface's halide", "sort": "ligand exchange", "process": "A model of a step in thermal atomic layer etching. Materials and reagents are varied systematically, so this pair needn't be a known or workable etch.", "surface": "MnCl₂(10-14). The reacting atom is one of the top Mn atoms, chosen for its low coordination. It starts with 5 Cl as neighbours, of which no Cl is terminal.", "notation": "Each energy is that of its equation's right side less the left, so it's negative where energy is released. What isn't in square brackets is a gas.", "series": [{"series": "On chlorides, heavier halides and chlorinated surfaces, a metal atom takes 2 OH in exchange for the surface's halide", "what_changes": "the surface", "here": "MnCl₂(10-14)"}, {"series": "On the (10-14) face of a dichloride of the CdCl₂ type, a metal atom takes 2 OH in exchange for the surface's halide", "what_changes": "the compound", "here": "MnCl₂"}, {"series": "On MnCl₂(10-14), one Mn atom takes 2 of an anionic ligand in exchange for the surface's halide", "what_changes": "the ligand", "here": "OH"}, {"series": "On MnCl₂(10-14), one Mn atom takes one OH after another", "what_changes": "their number", "here": 2}, {"series": "On chlorides, heavier halides and chlorinated surfaces, a metal atom takes as many OH as its valence", "what_changes": "the surface", "here": "MnCl₂(10-14)"}], "method": {"slab": "The slab was cut from the crystal, at r²SCAN+rVV10's lattice, as a stoichiometric and nonpolar one whose ending the learned potential PET-MAD chose. Both its sides were relaxed in r²SCAN+rVV10 before its lowest atoms were held. Its ions start in high spin, all parallel. The searches for lower electronic states keep that order, and no Hubbard U is used. For this record DFT relaxed all but the 18 held atoms of the slab's 72 (Mn₂₄Cl₄₈), in a periodic cell of 13.15 by 13.15 Å at 66° (1.58 nm²) that is 27.5 Å high.", "dft": "Plane-wave PAW DFT in our DFT code, with a cutoff of 570 eV (around which the plane waves fade out), the Γ point alone, Gaussian smearing of 0.02 eV and a dipole correction. Each gas is one molecule in a box, at the same cutoff. Structures were converged on r²SCAN+rVV10's own forces, to 0.03 eV/Å unless a doubt says otherwise, by our optimiser, in which a learned potential only chooses the next point. Each energy is then a single point with a search for lower electronic states, magnetic ones included. The values in HSE06-D3(BJ), rev-vdW-DF2, RPBE and ωB97M-V are such single points on r²SCAN+rVV10's structures, and not those methods' own minima or saddles. RPBE has no dispersion term, so can put a state that dispersion binds, as it does a large adsorbed molecule, far too high.", "search": "Each changed surface was searched with the potential PET-MAD-S 1.6, learned from r²SCAN without spin, with D3(BJ) added, in 144 to 480 relaxations from random starts, short hot dynamics, ligands placed anew and hops of anions. That potential was shown Mg in place of Mn. The lowest forms were then annealed and ranked again by a second learned potential, for further starts. Only forms in which every ligand is whole and bonded to the reacting atom, and no other metal atom has moved by over 1.6 Å, were counted. Those counts include a deeper search, from new starts and with more moves of anions, for the surface with 2 OH on its Mn atom and 2 Cl fewer and the surface without its Mn atom and 2 Cl. The vacancy was also searched without the limit on moves, which gained 0.1 eV at most. Molecules' shapes and spins were searched with the learned potential OrbMol-v2. DFT relaxed the lowest one or few of each, and its own lowest is given. A lower form may exist.", "crystal": "The bulk crystal is MnCl₂ in the space group R-3m, relaxed in r²SCAN+rVV10, with a 7×7×7 mesh of k-points. It starts as a ferromagnet, and its largest moment in μB ends at 4.6 in HSE06-D3(BJ), 4.6 in RPBE, 4.5 in rev-vdW-DF2, 4.6 in r²SCAN+rVV10 and 4.6 in ωB97M-V."}, "known_errors": ["This sort missed our check against the temperatures at which chlorosilanes and TiCl₄ begin to etch fluoride powders, which tests only an order. Over 17 cases, the energy of an atom's whole removal from one flat face in r²SCAN+rVV10 put 28 of 38 like pairs (74%) in the measured order, where the mark was 75% and chance gives 50%. Those cases rest on seven slabs, and no other ligand or sort of surface was tested.", "A search with twice the effort and another seed led DFT to a form of one of the changed surfaces over 0.1 eV lower in 11 of 46 repeated cases (by up to 1.33 eV). Those repeats were made without any deeper search. On halides, slabs with 1.5 to 2.1 times the atoms changed 12 cases' energies by 0.076 eV on average (2.1% of their mean size), and by at most 0.22. VASP, on the same structures and where it found the same total moments, changed 26 cases' energies by 0.035 eV on average (1.3% of their mean size), and by at most 0.18. A finer k-mesh changed 24 cases' energies by 0.007 eV on average (0.2% of their mean size), and by at most 0.08.", "With two or more ligands on the atom, one search alone can miss a far lower form. ", "Molecules and crystals passed our check of the changes between like cases, against measured or tabulated enthalpies, which include the vibrations that these energies lack. r²SCAN+rVV10's mean errors, with their shares of the enthalpies' mean size, were 0.17 eV (5%) for 19 sublimations of halides, 0.10 eV (9%) for 13 gaseous dimers and adducts, 0.31 eV (33%) for 9 gas reactions that each exchange two to four F for Cl (half of it from InF₃ alone) and 0.33 eV (35%) for 4 reactions that form gaseous acetylacetonates. In the first two groups its values mostly lie above the enthalpies. On r²SCAN+rVV10's structures the four shares were 4, 8, 50 and 52% in HSE06-D3(BJ); 11, 10, 39 and 46% in rev-vdW-DF2; 43, 42, 41 and 53% in RPBE; 4, 5, 35 and 24% in ωB97M-V.", "Energies are electronic ones, extrapolated to no smearing, with no zero-point, thermal or entropy terms and no spin–orbit coupling. They hold for this slab and coverage, and the slab's size wasn't varied for this case.", "These are differences between minima. No barrier was calculated, nor any decomposition of the ligands, and each gas is the one written molecule, though some would condense or form larger ones."], "values": [{"quantity": "energy to take up the last ligand from its acid", "definition": "[the surface with 1 OH on its Mn atom and 1 Cl fewer] + H₂O → [the surface with 2 OH on its Mn atom and 2 Cl fewer] + HCl", "eV": {"r²SCAN+rVV10": 0.49, "HSE06-D3(BJ)": 0.61, "rev-vdW-DF2": 0.48, "RPBE": 0.4, "ωB97M-V": 0.5}, "agreement": "The 4 methods with dispersion agree on the sign, and span 0.13 eV, or 27% of r²SCAN+rVV10's value. RPBE, without dispersion, has the same sign as r²SCAN+rVV10."}, {"quantity": "energy for the atom to leave with its ligands", "definition": "[the surface with 2 OH on its Mn atom and 2 Cl fewer] → [the surface without its Mn atom and 2 Cl] + Mn(OH)₂", "eV": {"r²SCAN+rVV10": 3.77, "HSE06-D3(BJ)": 3.86, "rev-vdW-DF2": 3.07, "RPBE": 2.03, "ωB97M-V": 4.11}, "agreement": "The 4 methods with dispersion agree on the sign, and span 1.04 eV, or 28% of r²SCAN+rVV10's value. RPBE, without dispersion, has the same sign as r²SCAN+rVV10."}, {"quantity": "energy for the atom to leave as its plain halide", "definition": "[the starting surface] → [the surface without its Mn atom and 2 Cl] + MnCl₂", "eV": {"r²SCAN+rVV10": 2.81, "HSE06-D3(BJ)": 3.01, "rev-vdW-DF2": 2.31, "RPBE": 1.07, "ωB97M-V": 3.09}, "agreement": "The 4 methods with dispersion agree on the sign, and span 0.78 eV, or 28% of r²SCAN+rVV10's value. RPBE, without dispersion, has the same sign as r²SCAN+rVV10."}, {"quantity": "energy of the whole removal from this site", "definition": "[the starting surface] + 2 H₂O → [the surface without its Mn atom and 2 Cl] + Mn(OH)₂ + 2 HCl", "eV": {"r²SCAN+rVV10": 4.6, "HSE06-D3(BJ)": 4.93, "rev-vdW-DF2": 3.9, "RPBE": 2.77, "ωB97M-V": 4.96}, "agreement": "The 4 methods with dispersion agree on the sign, and span 1.06 eV, or 23% of r²SCAN+rVV10's value. RPBE, without dispersion, has the same sign as r²SCAN+rVV10."}, {"quantity": "energy of the whole removal from the bulk crystal", "definition": "[one Mn atom's share of the bulk crystal] + 2 H₂O → Mn(OH)₂ + 2 HCl", "eV": {"r²SCAN+rVV10": 4.08, "HSE06-D3(BJ)": 4.33, "rev-vdW-DF2": 3.49, "RPBE": 2.56, "ωB97M-V": 4.34}, "agreement": "The 4 methods with dispersion agree on the sign, and span 0.85 eV, or 21% of r²SCAN+rVV10's value. RPBE, without dispersion, has the same sign as r²SCAN+rVV10."}], "notes": ["With 1 OH, 1 OH lies under the surface, and no way there was calculated. So that state's energy isn't that of binding on top.", "With 2 OH, 1 OH lies under the surface, and no way there was calculated. So that state's energy isn't that of binding on top."], "states": {"about": "All of these are r²SCAN+rVV10's, unless a key names another method. An atom's number is its place in the cell, and a bonded neighbour is any atom within about 1.3 times the sum of the covalent radii. Atoms' moments are Hirshfeld's. A slab's gap and edges are those of the whole thin slab at its k-points, surface states and underside included, so they aren't the material's own. Where a molecule has no bound empty level, its LUMO is a state of its box. The dipole is the whole cell's, and is positive where its positive end is on top. Numbers differ from state to state. Positions are those of the reacting atom, its ligands and their bonded neighbours, or of the atoms around a vacancy, with the vacuum along +z.", "each": [{"state": "the starting surface", "formula": "Mn₂₄Cl₄₈", "bonded_neighbours_Å": {"Mn10": "Cl62 2.41, Cl61 2.41, Cl28 2.46, Cl59 2.59, Cl60 2.59"}, "bonds_that_tie_it_to_the_surface_Å": {"Mn10": [2.41, 2.41, 2.46, 2.59, 2.59]}, "bader_charges_e": {"Mn10": 1.41}, "moments_muB": {"cell": 120.0, "Mn10": 4.63, "sizes on the other Mn": "4.61 to 4.63"}, "gap_eV": {"r²SCAN+rVV10": 2.5, "HSE06-D3(BJ)": 4.2}, "band_edges_from_the_vacuum_eV": {"r²SCAN+rVV10": {"highest_filled": -6.2, "lowest_empty": -3.71}, "HSE06-D3(BJ)": {"highest_filled": -7.09, "lowest_empty": -2.89}}, "dipole_e_Å": 0.0, "positions_Å": "Mn10 12.88 0.41 13.81; Cl28 13.06 0.14 11.37; Cl59 15.41 -0.12 13.95; Cl60 12.34 -2.12 13.95; Cl61 13.61 2.65 14.31; Cl62 10.54 0.65 14.31"}, {"state": "the surface with 1 OH on its Mn atom and 1 Cl fewer", "formula": "Mn₂₄HOCl₄₇", "other_starts_relaxed_by_dft_lie_higher_by_eV": [0.17, 0.18], "bonded_neighbours_Å": {"Mn10": "O72 2.12, Cl60 2.42, Cl61 2.42, Cl59 2.58, Cl58 2.59"}, "bonds_that_tie_it_to_the_surface_Å": {"Mn10": [2.42, 2.42, 2.58, 2.59]}, "ligands'_bonds_to_metal_atoms_Å": ["OH: O72–Mn10 2.12, O72–Mn23 2.18, O72–Mn24 2.18"], "rise_from_its_starting_place_Å": -0.23, "bader_charges_e": {"Mn10": 1.44, "O72": -1.32, "sum over the ligands": -0.73}, "moments_muB": {"cell": 120.0, "Mn10": 4.64, "O72": 0.18, "sizes on the other Mn": "4.60 to 4.64"}, "gap_eV": {"r²SCAN+rVV10": 2.46, "HSE06-D3(BJ)": 4.17}, "dipole_e_Å": -0.06}, {"state": "the surface with 2 OH on its Mn atom and 2 Cl fewer", "formula": "Mn₂₄H₂O₂Cl₄₆", "other_starts_relaxed_by_dft_lie_higher_by_eV": [0.03, 0.2], "bonded_neighbours_Å": {"Mn10": "O71 2.13, O73 2.22, Cl60 2.41, Cl59 2.46, Cl58 2.57"}, "bonds_that_tie_it_to_the_surface_Å": {"Mn10": [2.41, 2.46, 2.57]}, "ligands'_bonds_to_metal_atoms_Å": ["OH: O71–Mn10 2.13, O71–Mn23 2.16, O71–Mn24 2.18", "OH: O73–Mn10 2.22, O73–Mn15 2.20, O73–Mn24 2.13"], "rise_from_its_starting_place_Å": -0.26, "bader_charges_e": {"Mn10": 1.46, "O71": -1.32, "O73": -1.32, "sum over the ligands": -1.46}, "moments_muB": {"cell": 120.0, "Mn10": 4.65, "O71": 0.18, "O73": 0.16, "sizes on the other Mn": "4.60 to 4.64"}, "gap_eV": {"r²SCAN+rVV10": 2.34, "HSE06-D3(BJ)": 4.11}, "band_edges_from_the_vacuum_eV": {"r²SCAN+rVV10": {"highest_filled": -5.96, "lowest_empty": -3.61}, "HSE06-D3(BJ)": {"highest_filled": -6.9, "lowest_empty": -2.79}}, "dipole_e_Å": 0.03, "positions_Å": "Mn10 12.87 0.28 13.55; Mn15 9.98 -1.62 13.71; Mn23 15.43 -0.35 11.43; Mn24 12.49 -2.16 11.39; Cl58 15.36 -0.18 13.94; Cl59 13.55 2.59 14.04; Cl60 10.58 0.65 14.20; O71 13.28 -0.13 11.50; H72 12.94 0.49 10.85; O73 12.16 -1.82 13.47; H74 12.62 -2.49 14.01"}, {"state": "H₂O", "formula": "H₂O", "bonded_neighbours_Å": {"H1": "O2 0.96"}, "bader_charges_e": {"H1": 0.57, "O2": -1.14}}, {"state": "HCl", "formula": "HCl", "bonded_neighbours_Å": {"H1": "Cl2 1.28"}, "bader_charges_e": {"H1": 0.29, "Cl2": -0.29}}, {"state": "the surface without its Mn atom and 2 Cl", "formula": "Mn₂₃Cl₄₆", "bonded_neighbours_Å": {"Cl27": "Mn22 2.41, Mn23 2.41", "Cl58": "Mn21 2.30, Mn22 2.53", "Cl59": "Mn14 2.30, Mn23 2.53", "Mn22": "Cl27 2.41, Cl58 2.53, Cl52 2.53, Cl57 2.61, Cl48 2.61, Cl46 2.66", "Mn23": "Cl27 2.41, Cl59 2.53, Cl52 2.53, Cl44 2.61, Cl55 2.61, Cl50 2.66", "Mn21": "Cl58 2.30, Cl63 2.35, Cl57 2.43, Cl56 2.44", "Mn14": "Cl59 2.30, Cl60 2.35, Cl44 2.43, Cl45 2.44"}, "moments_muB": {"cell": 115.0, "sizes on the other Mn": "4.60 to 4.63"}, "gap_eV": {"r²SCAN+rVV10": 2.47, "HSE06-D3(BJ)": 4.17}, "dipole_e_Å": 0.17, "positions_Å": "Mn14 9.83 -2.12 13.86; Mn21 16.43 2.19 13.86; Mn22 15.44 -0.28 11.58; Mn23 12.49 -2.21 11.58; Cl27 13.07 0.13 11.41; Cl58 15.49 0.10 14.08; Cl59 12.12 -2.10 14.08"}, {"state": "Mn(OH)₂", "formula": "MnH₂O₂", "bonded_neighbours_Å": {"Mn1": "O4 1.82, O2 1.82"}, "bader_charges_e": {"Mn1": 1.37, "O2": -1.25, "O4": -1.25}, "moments_muB": {"molecule": 5.0, "Mn1": 4.73, "O2": 0.11, "O4": 0.11}, "homo_lumo_gap_eV": {"r²SCAN+rVV10": 3.46, "HSE06-D3(BJ)": 4.56}, "positions_Å": "Mn1 8.25 8.60 8.00; O2 8.54 7.15 6.93; H3 8.47 6.23 7.18; O4 8.17 10.13 8.97; H5 7.43 10.72 9.06"}, {"state": "MnCl₂", "formula": "MnCl₂", "bonded_neighbours_Å": {"Mn1": "Cl2 2.16, Cl3 2.16"}, "bader_charges_e": {"Mn1": 1.31, "Cl3": -0.66}, "moments_muB": {"molecule": 5.0, "Mn1": 4.75, "Cl2": 0.13, "Cl3": 0.13}}]}, "run_times": ["r²SCAN+rVV10 relaxation in our DFT code, with the learned potential PET-MAD choosing the steps, 9 runs (69 to 74 atoms): 179 to 960 s each on 16 vCPUs (AMD EPYC, Intel Xeon).", "r²SCAN+rVV10 single point in our DFT code, with a search for lower electronic states, 9 runs (69 to 74 atoms): 123 to 534 s each on 16 vCPUs (AMD EPYC, Intel Xeon, Intel Xeon 6975P-C, Intel Xeon Platinum 8259CL, Intel Xeon Platinum 8488C).", "search for low forms with the learned potential PET-MAD and D3(BJ), 7 runs (69 to 74 atoms): 514 to 1,474 s each on 16 vCPUs (AMD EPYC, Intel Xeon).", "search for low forms with the learned potential PET-MAD and D3(BJ) (72 atoms): 858 s on 32 vCPUs (AMD EPYC).", "rev-vdW-DF2 single point in our DFT code, with a search for lower electronic states, 5 runs (69 to 74 atoms): 45 to 147 s each on 16 vCPUs (AMD EPYC, AMD EPYC 9755, Intel Xeon).", "RPBE single point in our DFT code, with a search for lower electronic states, 5 runs (69 to 74 atoms): 33 to 138 s each on 16 vCPUs (AMD EPYC, AMD EPYC 9755, Intel Xeon).", "HSE06-D3(BJ) single point in our DFT code, with a search for lower electronic states, 3 runs (69 to 72 atoms): 20 to 24 s each on one H200.", "ωB97M-V single point in our DFT code, with a search for lower electronic states, 2 runs (69 to 72 atoms): 53 to 66 s each on one H200.", "anneals by molecular dynamics, and relaxations with a learned potential, and not DFT, 4 runs (69 to 74 atoms): 52 to 120 s each on one shared H100.", "HSE06-D3(BJ) single point in our DFT code, with a search for lower electronic states, 2 runs (73 to 74 atoms): 22 to 34 s each on one H100.", "ωB97M-V single point in our DFT code, with a search for lower electronic states, 3 runs (69 to 74 atoms): 57 to 72 s each on one H100.", "search for a molecule's low forms with the learned potential OrbMol-v2, 4 runs (2 to 5 atoms): 8 to 43 s each on 8 vCPUs (AMD EPYC).", "r²SCAN+rVV10 relaxation of a molecule in our DFT code, with the learned potential OrbMol-v2 choosing the steps, 4 runs (2 to 5 atoms): 13 to 102 s each on 16 vCPUs (AMD EPYC).", "r²SCAN+rVV10 single point of a molecule in our DFT code, with a search for lower electronic states, 4 runs (2 to 5 atoms): 32 to 161 s each on 8 vCPUs (AMD EPYC, Intel Xeon).", "rev-vdW-DF2 single point of a molecule in our DFT code, with a search for lower electronic states, 4 runs (2 to 5 atoms): 18 to 458 s each on 8 vCPUs (AMD EPYC, Intel Xeon).", "RPBE single point of a molecule in our DFT code, with a search for lower electronic states, 4 runs (2 to 5 atoms): 9 to 31 s each on 8 vCPUs (AMD EPYC, Intel Xeon).", "HSE06-D3(BJ) single point of a molecule in our DFT code, with a search for lower electronic states, 2 runs (2 to 3 atoms): 17 to 20 s each on 8 vCPUs (AMD EPYC).", "ωB97M-V single point of a molecule in our DFT code, with a search for lower electronic states, 2 runs (2 to 3 atoms): 60 to 66 s each on 8 vCPUs (AMD EPYC).", "HSE06-D3(BJ) single point of a molecule in our DFT code, with a search for lower electronic states (5 atoms): 15 s on one H100.", "ωB97M-V single point of a molecule in our DFT code, with a search for lower electronic states (5 atoms): 18 s on one H100.", "HSE06-D3(BJ) single point of a molecule in our DFT code, with a search for lower electronic states (3 atoms): 15 s on one H200.", "ωB97M-V single point of a molecule in our DFT code, with a search for lower electronic states (3 atoms): 23 s on one H200.", "r²SCAN+rVV10 single point of the bulk crystal in our DFT code, with a search for lower electronic states (3 atoms): 7 s on 16 vCPUs (AMD EPYC).", "rev-vdW-DF2 single point of the bulk crystal in our DFT code, with a search for lower electronic states (3 atoms): 6 s on 16 vCPUs (AMD EPYC).", "RPBE single point of the bulk crystal in our DFT code, with a search for lower electronic states (3 atoms): 6 s on 16 vCPUs (AMD EPYC).", "HSE06-D3(BJ) single point of the bulk crystal in our DFT code, with a search for lower electronic states (3 atoms): 14 s on one H100.", "ωB97M-V single point of the bulk crystal in our DFT code, with a search for lower electronic states (3 atoms): 23 s on one H200."]}